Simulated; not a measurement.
{"formula": "MoAl12", "space_group": "Im-3", "property": "surface energy and work function", "of": {"face": "(2 1 1)", "termination": "half a plane of Al, with Al at 0.20 Å beneath it as cut"}, "method": {"name": "r²SCAN on a slab", "program": "dft", "known_error": "In our r²SCAN tests, work functions were 0.2 eV too low on average and up to 0.7 (37 faces of 16 crystals), and five elements' mean surface energies within 21% of measurement; compounds' are untested."}, "notes": ["The surface stress is rough: in our test on one face of a metal, it went from 0.8 to 1.9 N/m with the mesh and the thickness.", "The cut leaves half of one plane on each side, and a face that ends in a whole plane can have very different values.", "The cut breaks 40.3 Al–Al (2.77 to 2.90 Å) and 5.8 Mo–Al (2.71 Å) bonds per nm², for the two new faces together.", "The slab is bare and stoichiometric. A learned potential (PET-OMat) chose its cut and starting positions, from which r²SCAN relaxed it. A reconstruction may have been missed, and no other thickness was tried."], "values": {"surface_energy_J_per_m2": 1.29, "work_function_eV": 4.24, "tensile_surface_stress_averaged_over_directions_N_per_m": 0.6, "outer_atoms_move_out_from_slab_middle_A": {"Al": -0.22}}, "structure": {"cell": {"a": 7.536}, "sites": [["Mo", "2a", 0, 0, 0], ["Al", "24g", 0, 0.1867, 0.3073]], "relaxed_in": "r²SCAN", "starting_structure": "a calculated one from the Materials Project", "slab": {"atoms": 52, "thickness_A": 12.3, "surface_cell": {"a": 6.53, "b": 10.66, "gamma": 90.0}}}, "ground_state": {"method": "r²SCAN", "program": "dft", "energy_above_hull_meV_per_atom": 15, "magnetic_order": "none"}, "notes_on_the_results": {"notes": ["Another cut of this face gives 1.38 J/m², as the mean of its two sides."]}, "run_times": {"this_property": ["The learned potential PET-OMat, first guess at the structure, which DFT may not use (13 atoms): 9 s on 4 vCPUs (Intel Xeon).", "The learned potential PET-OMat, screening and relaxations of candidate slabs, 4 runs: from 31 s (at most 112 atoms, 1 face) to 2.4 min (at most 112 atoms, 8 faces) on 16 vCPUs (Intel Xeon), summing to 4.9 min.", "r²SCAN relaxation in a fixed cell, 5 runs (cell with vacuum): from 24 s (26 atoms, 36 k-points, 5 steps) to 11 min (52 atoms, 24 k-points, 16 steps) on 16 vCPUs, summing to 17 min.", "r²SCAN single point, 8 runs: from 13 s (13 atoms, 1,152 k-points) to 76 s (52 atoms, 54 k-points, cell with vacuum) on 16 vCPUs, summing to 4.7 min.", "Together these used 7.1 vCPU-hours.", "These runs were for 5 cuts of its faces together."]}}